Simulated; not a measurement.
{"formula": "HgCdTe2", "space_group": "I-42d", "property": "orbital make-up of the electronic states", "method": {"name": "r²SCAN+rVV10, with Löwdin's projections of the states", "program": "our DFT code", "known_error": "In our tests on 61 crystals, our DFT code and VASP agreed within 0.05 eV on a centre and 1 point on a share nine times in ten, but another choice of orbitals often changes a share by 10 to 60% of itself, and typically moves a centre by 0.1 eV, or by 0.3 for an early metal's d and 0.7 for a metal's p."}, "notes": ["Our DFT code projects the states on free atoms' orbitals, made orthogonal by Löwdin's method, and our own script averages over energy, so counts and shares are approximate.", "A shell's centre is the mean energy of the middle 80% of its filled states, over all its element's atoms, and its marks are the means around their 10% and 90% points. Its count includes its share of the bonds, so a formally empty shell has one too.", "In our tests against measurement (in arXiv:1505.05245 and arXiv:2007.11150), r²SCAN put the d states of Zn and Cd 1.6 to 3.2 eV too high.", "Energies are from the valence-band top, and states are counted down to −17 eV. A shell may have gaps between its marks, so its centre is a mean and needn't be a level. Weight in a distant band can pull a mark far out, and the centre too.", "The shares of the highest filled and the lowest empty state are means over any states that are degenerate with them. Those within 0.3 eV can differ, since a flatter band nearby can outweigh that state.", "These states are calculated without spin–orbit coupling, which would split Hg 5d and Te 5p, and could mix or swap the make-up of the band edges.", "The remaining notes are on the crystal's structure and ground state.", "The ground state's two gaps alone don't show whether spin–orbit coupling has inverted the bands.", "With spin–orbit coupling a gap in r²SCAN+rVV10 is usually too narrow, unless the bands are inverted, so it needn't be nearer the real one than the gap without."], "caution": "Some of these results are doubtful; see the notes after them.", "structure": {"cell": {"a": 6.517, "c": 13.057}, "sites": [["Hg", "4a", 0, 0, 0], ["Cd", "4b", 0, 0, 0.5], ["Te", "8d", 0.251, 0.25, 0.125]], "relaxed_in": "r²SCAN+rVV10", "starting_structure": "a calculated one from the Open Quantum Materials Database"}, "values": {"filled_shells": {"Hg 5d": {"electrons_per_atom": 10.0, "centre_eV": -6.82, "lower_mark_eV": -7.1, "upper_mark_eV": -6.2}, "Cd 4d": {"electrons_per_atom": 10.0, "centre_eV": -8.52, "lower_mark_eV": -8.7, "upper_mark_eV": -8.4}, "Te 5s": {"electrons_per_atom": 1.9, "centre_eV": -11.1, "lower_mark_eV": -11.5, "upper_mark_eV": -7.2}, "Te 5p": {"electrons_per_atom": 5.0, "centre_eV": -2.22, "lower_mark_eV": -5.3, "upper_mark_eV": -0.8}}, "shares_within_0.3_eV_of_the_valence_band_top_percent": {"Te 5p": 90, "Hg 5d": 5, "Cd 4d": 2, "the rest": 3}, "shares_within_0.3_eV_of_the_conduction_band_bottom_percent": {"Te 5s": 23, "Te 5p": 16, "the rest": 61}, "shares_of_the_highest_filled_state_percent": {"Te 5p": 91, "Hg 5d": 5, "Cd 4d": 2, "the rest": 2}, "shares_of_the_lowest_empty_state_percent": {"Te 5s": 28, "Te 5p": 3, "the rest": 70}}, "ground_state": {"method": "r²SCAN+rVV10", "program": "our DFT code", "energy_above_hull_meV_per_atom": 5, "magnetic_order": "none"}, "notes_on_the_results": {"notes": ["At the conduction-band bottom the band is so light that few k-points lie near it, so the shares within 0.3 eV of it may be off by 10 points.", "The rest of the states lies in shells that aren't named, such as most elements' outer s, or in no orbital, as between the atoms. At the conduction-band bottom it is so large that the named shells are a poor description. Most metals' empty p shells aren't projected on, so their neighbours' counts and shares take in part of that weight.", "The remaining notes are on the crystal's structure and ground state.", "In r²SCAN+rVV10, a gap as narrow as this crystal's is often half the real one, or less."]}, "run_times": {"this_property": ["Our DFT code, r²SCAN+rVV10 single point with density of states (8 atoms, 5×5×5 k-mesh, 10×10×10 k-mesh for the density of states): 28 s on 16 vCPUs (AMD EPYC)."]}}